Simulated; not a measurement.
{"material": "A free film of antipolar orthorhombic (Pbca) HfO2 with (100) faces, 3 layers of cations thick, at its crystal's own lattice, bare", "series": ["A free film of HfO2 with faces that come from the fluorite cube's {100}, 3 layers of cations thick, at its crystal's own lattice, bare. What changes is the phase and its face.", "A free film of antipolar orthorhombic (Pbca) HfO2 with (100) faces, at its crystal's own lattice, bare. What changes is the thickness.", "A free film of a compound in the phase antipolar orthorhombic (Pbca) with (100) faces, 3 layers of cations thick, at its crystal's own lattice, bare. What changes is the compound."], "method": "Plane-wave PAW DFT in VASP 6.6.1, with static nuclei and a 600 eV cutoff, on a neutral periodic film of Hf6O12 with 14 Å of vacuum and a dipole correction. It was cut from the crystal's r²SCAN+rVV10 structure (indexed on a cell of 9.976, 5.215 and 5.042 Å at 90.0°, 90.0° and 90.0°), with a face of 5.042 × 5.215 Å at 90.0°. Energies are on a 2×2 k-mesh that is shifted off Γ. Levels are on a 2×2 one with Γ, which can miss a band's edge, and so are HSE06's energies, as differences from r²SCAN+rVV10's. One-shot HSE06 is HSE06's energy and levels on r²SCAN+rVV10's orbitals, without self-consistency. There is no vibrational energy, substrate or electrode. The learned potential PET-MAD, with an electrostatic term of ours, relaxed 346 arrangements of a face on 1 cut between the layers of cations, with the inside held, and then 36 whole films. It also relaxed 7 starts made from the forms that like films take at another thickness or strain, in a smaller cell or in a like compound. With steps from PET-MAD, r²SCAN+rVV10 relaxed 2 structures, and this is the lowest that keeps the phase. The others ended -2.66 eV from it. No larger cell was searched, and no other phase unless this film or a like one fell into it. Every atom was free, with no symmetry. The other functionals' values are single points on that structure and on its crystal's. By our own marks, a film keeps its phase if at most a twentieth of its middle layers' bonds break, as few are new, and as vectors they lie within 0.35 Å of the crystal's on average. A bond that moves by over 1.2 Å counts as broken.", "known_errors": ["r²SCAN+rVV10's bare surface energies, as means over Wulff shapes, against 17 measured on oxides, nearly all by calorimetry on powders: 28% off on average (our mark is 25%), and 7 are too large in size; the changes between them are 79% off (mark 50%), and 37 of 49 go the right way. This missed our marks. The measurements disagree too: monoclinic ZrO2 has 3.45 J/m² by its heat of solution (Radha et al., 2009), and 1.93 by that of adsorbing water (Drazin and Castro, 2015).", "r²SCAN+rVV10's shifts of the outer atoms, against 18 from diffraction on TiO2, Al2O3, MgO and ZnO: 64% off on average (our mark is 40%), and 12 are too large in size; 16 of 18 have the right sign. This missed our marks.", "The crystals' ionisation energies in HSE06, one-shot or self-consistent, against 9 from photoemission on oxides and GaN: 7% off on average (our mark is 10%), and 3 are too large in size; the changes between them are 71% off (mark 50%), and 24 of 27 go the right way. This missed our marks.", "A search with twice the effort, from another seed, found a lower form, by over 0.02 J/m², in 0 of 40 bare films that keep their phase. The largest gain was 0.00 J/m², or 0% of their mean surface energy.", "The records give the forms so found, but a film with no such start may have missed as much.", "In PBEsol, Quantum ESPRESSO's energies for each area differ from VASP's by 1.1% on average, in 82 of our bare films.", "On average over the 348 of our bare HfO2 films that had both, one-shot HSE06 differs from self-consistent HSE06 by 0.3% in the energy for each area, +0.05 eV (+0.6%) in the ionisation energy and +0.13 eV (+2.5%) in the gap.", "Another code, our DFT code, with its own PAW files, puts the polar, antipolar and tetragonal crystals' r²SCAN+rVV10 energies over the monoclinic's within 2.1 meV per cation of VASP's, and within 3.5%."], "doubts": ["Some of these results are doubtful; see the notes after them."], "thickness_at_the_crystal's_density_nm": 0.75, "r²SCAN+rVV10_phase": "Of the 28 bonds that its middle has as cut, it has broken 0, and it has made 0 new. As vectors they lie 0.25 Å from the crystal's. The coordination there is 6.7. So it keeps its phase. It is only metastable, as another film that was found lies 2.66 eV a cell (443 meV per cation) lower in r²SCAN+rVV10, at the same lattice. Of the 28 bonds that that one's middle has as cut, it has broken 14, and it has made 3 new. As vectors they lie 0.92 Å from the crystal's. The coordination there is 5.7. So it has left its phase, as it was cut. Of the compound's crystals that we calculated, each turned and strained to fit, the nearest to its middle is tetragonal (P4₂/nmc), with the atoms a root-mean-square 0.29 Å off, and the next is cubic P-43m (the rhombohedral R3m phase before any strain), at 0.37 Å. That is no close fit.", "energies": {"about": "The film's energy over that of its crystal, for the area of its two faces, so it's their mean.", "surface_energy_J_per_m2": {"r²SCAN+rVV10": 2.693, "r²SCAN": 2.426, "PBEsol": 2.261, "LDA": 2.51, "one-shot HSE06": 2.255, "HSE06": 2.245, "spread_as_percent_of_the_main_value": 17}, "the_compound's_usual_phase": "monoclinic (P2₁/c)", "the_film's_energy_over_that_phase's_crystal_meV_per_cation": {"r²SCAN+rVV10": 1497.0, "r²SCAN": 1371.4, "PBEsol": 1279.3, "LDA": 1402.0, "one-shot HSE06": 1290.3, "HSE06": 1285.9}, "its_own_crystal's_part_of_that_meV_per_cation": {"r²SCAN+rVV10": 24.0, "r²SCAN": 44.1, "PBEsol": 42.3, "LDA": 28.9, "one-shot HSE06": 56.9, "HSE06": 57.8}}, "r²SCAN+rVV10_stress": {"about": "The film's stress beyond its crystal's, as the mean of its two faces. It's positive where a face would shrink, and x is along the cell's first axis.", "surface_stress_N_per_m": {"xx": -0.76, "yy": -1.06, "xy": -0.43}}, "levels_eV": {"the_top's_vacuum_over_the_bottom's": {"r²SCAN+rVV10": -0.25, "r²SCAN": -0.25, "PBEsol": -0.23, "LDA": -0.22, "HSE06": -0.25}, "about_the_edges": "Against the vacuum beside each face. The film's own edges are its last filled and first empty levels, wherever in the film they lie. The crystal's edges are those of the bulk, placed by the mean potential at the middle layers' cations, so they leave out surface states and confinement.", "the_film's_own_edges": {"r²SCAN+rVV10": {"top": {"ionisation_energy": 7.04, "electron_affinity": 3.22}, "bottom": {"ionisation_energy": 7.29, "electron_affinity": 3.46}, "gap": 3.83}, "one-shot HSE06": {"top": {"ionisation_energy": 7.8, "electron_affinity": 2.89}, "bottom": {"ionisation_energy": 8.05, "electron_affinity": 3.13}, "gap": 4.91}, "HSE06": {"top": {"ionisation_energy": 7.77, "electron_affinity": 2.96}, "bottom": {"ionisation_energy": 8.02, "electron_affinity": 3.21}, "gap": 4.81}}, "the_crystal's_edges": {"r²SCAN+rVV10": {"top": {"ionisation_energy": 7.85, "electron_affinity": 2.92}, "bottom": {"ionisation_energy": 8.09, "electron_affinity": 3.17}, "gap": 4.92}, "one-shot HSE06": {"top": {"ionisation_energy": 8.61, "electron_affinity": 2.43}, "bottom": {"ionisation_energy": 8.85, "electron_affinity": 2.67}, "gap": 6.18}, "HSE06": {"top": {"ionisation_energy": 8.6, "electron_affinity": 2.51}, "bottom": {"ionisation_energy": 8.85, "electron_affinity": 2.76}, "gap": 6.09}}}, "r²SCAN+rVV10_structure": {"about": "Coordinations are Hoppe's effective ones, with their weighted bond lengths. An anion's charge is Bader's, with its hydrogens'. A face's anions are those down to 1.2 Å under its outer layer of cations.", "space_group_within_0.05_A": "P1", "its_cut_leaves_two_like_faces": false, "the_crystal": {"coordination": 6.9, "bond_A": 2.132, "bader_charge_e": 2.66, "anions": ["8 O on 3 cations at 2.10 Å, -1.32 e", "8 O on 4 cations at 2.17 Å, -1.34 e"]}, "layers_of_cations_from_the_top": {"coordination": [5.3, 6.7, 4.4], "bond_A": [2.071, 2.124, 2.006], "bader_charge_e": [2.57, 2.64, 2.55]}, "spacings_between_them_A": [2.282, 2.659], "their_changes_from_the_crystal's_percent": [-0.8, -1.1], "each_face's_anions_and_any_foreign_ones_inside": {"top": ["2 O on 2 cations at 1.98 Å, -1.23 e", "2 O on 4 cations at 2.22 Å, -1.36 e"], "bottom": ["2 O on 2 cations at 1.95 Å, -1.21 e", "2 O on 3 cations at 2.10 Å, -1.31 e"]}, "cell_A": [[5.042, 0.0, 0.0], [0.0, 5.215, 0.0], [0.0, 0.0, 21.2]], "fractional_positions": {"O": "0.1051 0.1588 0.6691; 0.6117 0.3628 0.6630; 0.0209 0.7359 0.5826; 0.5139 0.7829 0.5786; 0.0053 0.2544 0.5552; 0.4992 0.2560 0.5504; 0.9115 0.8610 0.4687; 0.4122 0.6462 0.4604; 0.8883 0.3466 0.4436; 0.3908 0.1307 0.4191; 0.8881 0.7148 0.3481; 0.0028 0.2180 0.3309", "Hf": "0.7828 0.0681 0.6202; 0.2715 0.4376 0.6200; 0.7537 0.5527 0.5185; 0.2715 0.9661 0.5064; 0.7667 0.0298 0.3885; 0.1487 0.4813 0.3855"}}, "notes_on_the_results": {"doubts": ["Any faces with which it leaves its phase are passed over, so its faces needn't be those that it has at other thicknesses.", "No barrier towards the lower film was calculated, so this one may only rest on a shoulder on the way there."]}, "run_times": ["a crystal's r²SCAN+rVV10 relaxation in VASP, with steps from PET-MAD, 3 runs (12 to 24 atoms): 415 to 482 s each on 16 vCPUs (AMD EPYC).", "a search of the faces with the learned potential PET-MAD, 2 runs (18 atoms): 222 to 527 s each on 16 vCPUs (AMD EPYC).", "a film's r²SCAN+rVV10 relaxation in VASP, with steps from PET-MAD, 2 runs (18 atoms): 246 to 349 s each on 8 vCPUs (AMD EPYC).", "relaxations with the learned potential PET-MAD, 2 runs (18 atoms): 37 to 47 s each on 8 vCPUs (AMD EPYC).", "a film's single points in VASP, in r²SCAN+rVV10, r²SCAN, PBEsol and the LDA, with Bader's charges by critic2 (18 atoms): 367 s on 8 vCPUs (AMD EPYC).", "a film's one-shot HSE06 single point in VASP, after one in r²SCAN+rVV10 (18 atoms): 124 s on 16 vCPUs (AMD EPYC).", "a film's HSE06 single point in VASP, after one in r²SCAN+rVV10 (18 atoms): 593 s on 16 vCPUs (AMD EPYC).", "a crystal's single points in VASP, in r²SCAN+rVV10, r²SCAN, PBEsol and the LDA, with Bader's charges by critic2 (24 atoms): 301 s on 8 vCPUs (AMD EPYC).", "a crystal's one-shot HSE06 single point in VASP, after one in r²SCAN+rVV10, 2 runs (24 atoms): 127 to 238 s each on 16 vCPUs (AMD EPYC, Intel Xeon).", "a crystal's HSE06 single point in VASP, after one in r²SCAN+rVV10, 3 runs (12 to 24 atoms): 583 to 3,796 s each on 32 vCPUs (AMD EPYC).", "a crystal's single points in VASP, in r²SCAN+rVV10, r²SCAN, PBEsol and the LDA, with Bader's charges by critic2, 2 runs (12 to 24 atoms): 176 to 325 s each on 16 vCPUs (AMD EPYC).", "a crystal's one-shot HSE06 single point in VASP, after one in r²SCAN+rVV10 (12 atoms): 135 s on 8 vCPUs (AMD EPYC).", "a crystal's r²SCAN+rVV10 relaxation in VASP, with steps from PET-MAD, 6 runs (12 atoms): 264 to 519 s each on 8 vCPUs (AMD EPYC)."]}